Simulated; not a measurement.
{"formula": "Ba6As2PN", "space_group": "P2_1/c", "property": "relaxed structure and formation energy", "method": {"name": "r²SCAN+rVV10", "program": "dft", "known_error": "On compounds with a large volume per atom in our tests, it missed measured formation enthalpies by 0.06 eV per atom and volumes by 1.7% on average. Its competing phases and elements may have used any of our builds. Put on one zero, their energies agreed within 0.13 meV per atom in nine of ten, but about one magnetic run in fifty ended in another state."}, "notes": ["A learned potential took the relaxation's first steps, and DFT finished it. No distortion of lower symmetry was looked for, except any that an order of spins or orbitals brings, so the crystal may be unstable against one.", "The hull is built from a list of measured and predicted phases of these elements, in the same method. Most of those were relaxed by a learned potential and then loosely by DFT, which in a few left the potential's cell as it was.", "A label such as Ba1 counts that element's sites, in the structure's order.", "The formation energy is relative to bcc Ba, grey As, black P (measured enthalpies usually start from red P or else from white P, which lies higher) and N₂ molecules.", "Our list of phases has no other structure of this formula, so none was compared."], "caution": "Some of these results are doubtful; see the notes after them.", "structure": {"cell": {"a": 7.675, "b": 8.227, "c": 13.433, "beta": 124.48}, "sites": [["Ba", "4e", 0.1498, 0.0526, 0.2667], ["Ba", "4e", 0.2643, 0.6768, 0.0571], ["Ba", "4e", 0.3901, 0.205, 0.0634], ["As", "4e", 0.2749, 0.0733, 0.75], ["P", "2a", 0, 0, 0], ["N", "2d", 0.5, 0, 0.5]], "relaxed_in": "r²SCAN+rVV10", "before_relaxation": {"source": "a calculated one from the Alexandria database", "space_group": "P2_1/c", "cell": {"a": 7.774, "b": 8.328, "c": 13.647, "beta": 124.4}, "sites": [["Ba", "4e", 0.1453, 0.0543, 0.2651], ["Ba", "4e", 0.2649, 0.677, 0.0583], ["Ba", "4e", 0.3902, 0.2034, 0.0655], ["As", "4e", 0.2751, 0.0744, 0.7493], ["P", "2a", 0, 0, 0], ["N", "2d", 0.5, 0, 0.5]]}}, "values": {"formation_energy_eV_per_atom": -1.134, "energy_above_hull_meV_per_atom": 54, "cohesive_energy_eV_per_atom": 3.92, "band_gap_eV": 0.82, "gap_is_direct": true, "least_direct_gap_eV": 0.82, "density_g_per_cm3": 4.84, "volume_Å3_per_atom": 34.96, "magnetic_order": "none", "dimensions_of_bonding": 3, "is_polar": false, "nearest_neighbours_Å": {"Ba–N": 2.75, "Ba–P": 3.11, "Ba–As": 3.27}, "neighbours": {"Ba1": "1 N at 2.77 Å, 1 P at 3.11 Å and 2 As at 3.27 and 3.30 Å [BaNPAs₂, with angles of 89 to 140°]", "Ba2": "1 N at 2.75 Å, 1 P at 3.16 Å, 3 As (1 at 3.27, 1 at 3.62 and 1 at 3.94 Å) and 4 Ba at 3.85 to 3.99 Å", "Ba3": "1 N at 2.85 Å, 1 P at 3.11 Å, 3 As (1 at 3.29, 1 at 3.59 and 1 at 3.93 Å) and 4 Ba at 3.86 to 4.09 Å", "As": "8 Ba at 3.27 to 3.94 Å", "P": "6 Ba (4 at 3.11 and 2 at 3.16 Å)", "N": "6 Ba (2 at 2.75, 2 at 2.77 and 2 at 2.85 Å)"}, "lowest_mixture_of_other_formulas": [{"formula": "Ba3AsN", "space_group": "P6_3/mmc", "share_of_atoms": 0.485, "formation_energy_eV_per_atom": -1.068, "structure_is_by_analogy": true}, {"formula": "Ba20As13", "space_group": "Fdd2", "share_of_atoms": 0.261, "formation_energy_eV_per_atom": -1.345, "structure_is_from": "the Materials Project"}, {"formula": "Ba3P2", "space_group": "I-42d", "share_of_atoms": 0.247, "formation_energy_eV_per_atom": -1.259, "structure_is_from": "the Materials Project"}, {"formula": "Ba2PN3", "space_group": "P-1", "share_of_atoms": 0.006, "formation_energy_eV_per_atom": -1.19, "structure_is_by_analogy": true}], "energy_above_that_mixture_meV_per_atom": 54}, "notes_on_the_results": {"notes": ["Through its 2 As, 1 P and 1 N, Ba1 shares edges with 6 Ba, and corners with 12 Ba (Ba–N/P/As–Ba 89 to 180°). Through their 3 As, 1 P and 1 N, Ba2 and Ba3 each share edges with 9 Ba, and corners with 13 Ba (Ba–P/As/N–Ba 93 to 180°).", "No moments survive from a start with parallel spins.", "The band gap is direct, at Γ.", "At its size, the gap in r²SCAN+rVV10 is typically 20 to 40% too narrow, by our tests, and can be under half the real one."]}, "run_times": {"relaxation_and_ground_state": ["The learned potential PET-MAD, first guess at the structure, which DFT may not use (20 atoms): 12 s on 4 vCPUs (AMD EPYC).", "r²SCAN+rVV10 single point, 2 runs (20 atoms): 14 s (18 k-points, spin-polarised) and 18 s (60 k-points) on 16 vCPUs (AMD EPYC).", "r²SCAN+rVV10 relaxation (20 atoms, 36 k-points, 6 steps): 24 s on 16 vCPUs (AMD EPYC).", "r²SCAN+rVV10 single point with band energies, 2 runs (20 atoms, 36 k-points): 10 s (bands at 5 k-points) and 30 s (bands at 91 k-points) on 16 vCPUs (AMD EPYC).", "Together these used 26 vCPU-minutes."]}}